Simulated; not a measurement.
{"formula": "BaCaSn3", "space_group": "Cmcm", "property": "orbital make-up of the electronic states", "method": {"name": "r²SCAN, with Löwdin's projections of the states", "program": "our DFT code", "known_error": "In our tests on 61 crystals, our DFT code and VASP agreed within 0.05 eV on a centre and 1 point on a share nine times in ten, but another choice of orbitals often changes a share by 10 to 60% of itself, and typically moves a centre by 0.1 eV, or by 0.3 for an early metal's d and 0.7 for a metal's p."}, "notes": ["Our DFT code projects the states on free atoms' orbitals, made orthogonal by Löwdin's method, and our own script averages over energy, so counts and shares are approximate.", "A shell's centre is the mean energy of the middle 80% of its filled states, over all its element's atoms, and its marks are the means around their 10% and 90% points. Its count includes its share of the bonds, so a formally empty shell has one too.", "Energies are from the Fermi level, and states are counted down to −17 eV. A shell may have gaps between its marks, so its centre is a mean and needn't be a level. Weight in a distant band can pull a mark far out, and the centre too.", "Densities of states are of both spins, and are converged to about 5%, except beside narrow peaks and in dips. Those at the Fermi level are averaged over about 0.1 eV, so beside a steep edge they take in its tail.", "The rest of the states lies in shells that aren't named, such as most elements' outer s, or in no orbital, as between the atoms. Most metals' empty p shells aren't projected on, so their neighbours' counts and shares take in part of that weight.", "The empty d shells of Ba and Ca are projected on for the shares, and not for the counts.", "The d shells of Ba and Ca are wide enough to take in part of the neighbours' states, so their weight at the Fermi level can be too high.", "These states are calculated without spin–orbit coupling, which would split Ba 5p and Sn 5p."], "caution": "The crystal's structure or ground state is in some doubt; see the notes after the results.", "values": {"filled_shells": {"Ba 5p": {"electrons_per_atom": 6.0, "centre_eV": -14.03, "lower_mark_eV": -14.2, "upper_mark_eV": -13.9}, "Sn 5s": {"electrons_per_atom": 1.6, "centre_eV": -7.18, "lower_mark_eV": -9.1, "upper_mark_eV": -3.0}, "Sn 5p": {"electrons_per_atom": 3.2, "centre_eV": -2.15, "lower_mark_eV": -6.0, "upper_mark_eV": -0.6}}, "states_at_the_fermi_level_per_eV_per_atom": 0.31, "mean_states_per_eV_per_atom_in_ranges_from_the_fermi_level": {"−1.5 to 0 eV": 0.57, "−0.3 to 0 eV": 0.4, "0 to 0.3 eV": 0.31, "0 to 1.5 eV": 0.51}, "shares_at_the_fermi_level_percent": {"Sn 5p": 55, "Ba 5d": 18, "Ca 3d": 15, "Sn 5s": 8, "the rest": 4}, "states_at_the_fermi_level_per_eV_per_atom_of_its_element": {"Ba 5d": 0.28, "Ca 3d": 0.23, "Sn 5s": 0.043, "Sn 5p": 0.29}}, "structure": {"cell": {"a": 4.906, "b": 30.669, "c": 4.545}, "sites": [["Ba", "4c", 0, 0.0806, 0.25], ["Ca", "4c", 0, 0.7954, 0.25], ["Sn", "4c", 0, 0.3695, 0.25], ["Sn", "4c", 0, 0.4721, 0.25], ["Sn", "4c", 0, 0.6902, 0.25]], "relaxed_in": "r²SCAN", "starting_structure": "a calculated one from the Alexandria database"}, "ground_state": {"method": "r²SCAN", "program": "our DFT code", "energy_above_hull_meV_per_atom": 58, "magnetic_order": "none"}, "notes_on_the_results": {"notes": ["Within 1.5 eV of the Fermi level the density of states, per eV and atom and averaged over about 0.1 eV, is highest (0.78) at −1.35 eV. It stays above half of that from −2.68 to −0.12 eV, which reaches beyond those 1.5 eV. Within 1.5 eV of the Fermi level it is lowest (0.30) at +0.10 eV.", "The remaining notes are on the crystal's structure and ground state.", "Another structure of this formula, a measured one (COD 4308071) in space group Cmce, lies 46 meV per atom below the crystal."]}, "run_times": {"this_property": ["Our DFT code, r²SCAN single point with density of states, 2 runs (10 atoms, 8×8×8 k-mesh, 2,940-point k-mesh for the density of states): 2.5 to 2.8 min each on 16 vCPUs (Intel Xeon).", "Of these, the runs added for the analysis of the shells (methods run: r²SCAN) used 44 vCPU-minutes.", "Of these, the runs added for the analysis of the Fermi level (methods run: r²SCAN) used 40 vCPU-minutes.", "A calculation may also rest on runs that weren't added for it."]}}